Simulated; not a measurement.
{"formula": "Ba3Fe2PtO9", "space_group": "P6_3mc", "property": "electric field gradients and quadrupole couplings", "method": {"name": "r²SCAN+U (U = 2.5 eV on Fe)", "program": "dft", "known_error": "In our tests on 74 crystals, none a known magnet or with a U, 83 quadrupole couplings lay typically 10% from the measured ones, but small ones can be far off, and in four salts with nearly degenerate d orbitals Fe's Mössbauer splittings were mostly 1.6 to 3 times too large."}, "notes": ["The gradients are for atoms at rest. Vzz is the tensor's principal value of largest size. A coupling is the size of eQVzz/h, for the isotope's tabulated quadrupole moment Q (Stone, IAEA, INDC(NDS)-0833, 2021). A site's number counts its element's sites in the structure's order.", "Spin–orbit coupling is left out, which can move the gradients at and beside Pt. In our tests it moved some heavy elements' by next to nothing, and Bi's in Bi₂Se₃ by over half.", "The gradients are those of the magnetic state, whose order, uneven filling of the orbitals or slight distortion can give a site a gradient or an asymmetry that the structure's symmetry forbids. Where it makes a site's atoms differ, the largest is given. An NQR line leaves out the hyperfine field of that order, which would split it.", "The remaining notes are on the crystal's structure and ground state.", "The ground state's band edges weren't searched for again with spin–orbit coupling, so its gap with that may be too wide. The ground state's two gaps alone don't show whether spin–orbit coupling has inverted the bands.", "In our tests on oxides, the gap in r²SCAN with a U missed measured ones by 0.5 eV on average, and was about as often too wide as too narrow.", "r²SCAN+U can choose the wrong magnetic order, or give one to a crystal that really has none."], "caution": "The crystal's structure or ground state is in some doubt; see the notes after the results.", "values": {"sites": {"Ba1": {"Vzz_1e21_V_per_m2": 1.83, "asymmetry": 0.0, "isotope": "137Ba", "quadrupole_coupling_size_MHz": 10.5, "highest_NQR_line_MHz": 5.23}, "Ba2": {"Vzz_1e21_V_per_m2": 4.84, "asymmetry": 0.0, "isotope": "137Ba", "quadrupole_coupling_size_MHz": 27.6, "highest_NQR_line_MHz": 13.8}, "Ba3": {"Vzz_1e21_V_per_m2": 5.01, "asymmetry": 0.0, "isotope": "137Ba", "quadrupole_coupling_size_MHz": 28.6, "highest_NQR_line_MHz": 14.3}, "Fe1": {"Vzz_1e21_V_per_m2": 1.58, "asymmetry": 0.0}, "Fe2": {"Vzz_1e21_V_per_m2": 0.62, "asymmetry": 0.0}, "Pt": {"Vzz_1e21_V_per_m2": null}, "O1": {"Vzz_1e21_V_per_m2": 13.1, "asymmetry": 0.02, "Vzz_axis": "along its bonds to Fe and Pt", "isotope": "17O", "quadrupole_coupling_size_MHz": 8.13, "highest_NQR_line_MHz": 2.44}, "O2": {"Vzz_1e21_V_per_m2": 12.6, "asymmetry": 0.03, "Vzz_axis": "towards a neighbouring Fe", "isotope": "17O", "quadrupole_coupling_size_MHz": 7.78, "highest_NQR_line_MHz": 2.33}, "O3": {"Vzz_1e21_V_per_m2": -11.7, "asymmetry": 0.6, "Vzz_axis": "at right angles to c", "isotope": "17O", "quadrupole_coupling_size_MHz": 7.25, "highest_NQR_line_MHz": 2.05}}}, "structure": {"cell": {"a": 5.699, "c": 14.095}, "sites": [["Ba", "2a", 0, 0, 0], ["Ba", "2b", "1/3", "2/3", 0.1617], ["Ba", "2b", "1/3", "2/3", 0.8377], ["Fe", "2a", 0, 0, 0.2518], ["Fe", "2b", "1/3", "2/3", 0.5978], ["Pt", "2b", "1/3", "2/3", 0.4081], ["O", "6c", 0.1655, 0.8345, 0.3262], ["O", "6c", 0.1719, 0.8281, 0.6647], ["O", "6c", 0.483, 0.517, 0.5021]], "relaxed_in": "r²SCAN+U (U = 2.5 eV on Fe)", "starting_structure": "a guess, made by putting other elements into another crystal's structure, and relaxing or resizing it with learned potentials"}, "ground_state": {"method": "r²SCAN+U", "program": "dft", "energy_above_hull_meV_per_atom": 0, "magnetic_order": "antiferromagnetic"}, "notes_on_the_results": {"notes": ["In 10²¹ V/m², Vzz comes out as −4.57 (asymmetry 0.00) at Pt. That isn't given as a value, since it's what is left of large parts that cancel, on which our codes have disagreed.", "By Löwdin's projections, O1's p orbital along the axis of Vzz holds 1.49 electrons, and the two across it 1.76 each on average; O2's p orbital along the axis of Vzz holds 1.48 electrons, and the two across it 1.75 each on average; O3's p orbital along the axis of Vzz holds 1.80 electrons, and the two across it 1.54 each on average. These counts move charge from anions to cations, so they compare only between sites with like neighbours, and to about 0.03 electron. In our tests such counts followed large changes of a gradient, but not always those of about 10%.", "The remaining notes are on the crystal's structure and ground state.", "The electrons with a U may settle in several states, and this is the lowest that a search found in this cell."]}, "run_times": {"this_property": ["r²SCAN+U single point with electric field gradients (30 atoms, 147 k-points, spin-polarised): 60 s on 16 vCPUs (AMD EPYC).", "r²SCAN+U single point (30 atoms, 147 k-points, spin-polarised): 75 s on 16 vCPUs (AMD EPYC).", "Together these used 36 vCPU-minutes."]}}